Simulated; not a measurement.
{"formula": "MoPt12In3", "space_group": "P4/mmm", "property": "relaxed structure and formation energy", "method": {"name": "r²SCAN", "program": "our DFT code", "known_error": "On alloys and other crystals with few anions or none in our tests, it missed measured formation enthalpies by 0.05 eV per atom and volumes by 1.5% on average. Its competing phases and elements may have used any of our builds. Put on one zero, their energies agreed within 0.13 meV per atom in nine of ten, but about one magnetic run in fifty ended in another state."}, "notes": ["A learned potential took the relaxation's first steps, and DFT finished it. No distortion of lower symmetry was looked for, except any that an order of spins or orbitals brings, so the crystal may be unstable against one.", "The values with spin–orbit coupling rest on a further run, with no atom moved and the spins started along c. All the others leave it out. In our tests on six compounds, our DFT code and VASP differed by 0.01 eV per atom on average in the coupling's effect on the formation energy.", "The hull is built from a list of measured and predicted phases of these elements, in the same method. Most of those were relaxed by a learned potential and then loosely by DFT, which in a few left the potential's cell as it was.", "In our tests the cohesive energies of 22 transition metals missed by 0.4 eV per atom on average, and a compound carries its elements' errors in proportion.", "The states at the Fermi level are averaged over about 0.1 eV.", "A label such as Pt1 counts that element's sites, in the structure's order.", "The formation energy is relative to bcc Mo, fcc Pt and tetragonal In.", "Our list of phases has no other structure of this formula, so none was compared.", "r²SCAN can give a metal moments that are too large, or that the real one lacks, and can choose the wrong order."], "caution": "Some of these results are doubtful; see the notes after them.", "structure": {"cell": {"a": 3.995, "c": 15.989}, "sites": [["Mo", "1a", 0, 0, 0], ["Pt", "1c", 0.5, 0.5, 0], ["Pt", "1d", 0.5, 0.5, 0.5], ["Pt", "2h", 0.5, 0.5, 0.2455], ["Pt", "4i", 0, 0.5, 0.1175], ["Pt", "4i", 0, 0.5, 0.3741], ["In", "1b", 0, 0, 0.5], ["In", "2g", 0, 0, 0.2508]], "relaxed_in": "r²SCAN", "before_relaxation": {"source": "a calculated one from the Alexandria database", "space_group": "P4/mmm", "cell": {"a": 4.027, "c": 16.128}, "sites": [["Mo", "1a", 0, 0, 0], ["Pt", "1c", 0.5, 0.5, 0], ["Pt", "1d", 0.5, 0.5, 0.5], ["Pt", "2h", 0.5, 0.5, 0.2453], ["Pt", "4i", 0, 0.5, 0.1172], ["Pt", "4i", 0, 0.5, 0.374], ["In", "1b", 0, 0, 0.5], ["In", "2g", 0, 0, 0.2507]]}}, "values": {"formation_energy_eV_per_atom": -0.41, "energy_above_hull_meV_per_atom": 0, "cohesive_energy_eV_per_atom": 5.47, "band_gap_eV": 0.0, "states_at_fermi_level_per_eV_per_atom": 0.55, "unenhanced_sommerfeld_coefficient_mJ_per_K2_per_mol_of_atoms": 1.29, "density_g_per_cm3": 18.1, "volume_Å3_per_atom": 15.95, "magnetic_order": "ferromagnetic", "kind_of_order_is_decided_in_this_method": false, "net_moment_μB_per_formula_unit": 0.71, "formation_energy_with_spin_orbit_eV_per_atom": -0.383, "band_gap_with_spin_orbit_eV": 0.0, "states_at_fermi_level_with_spin_orbit_per_eV_per_atom": 0.5, "dimensions_of_bonding": 3, "is_polar": false, "nearest_neighbours_Å": {"Mo–Pt": 2.74, "Pt–Pt": 2.74, "Pt–In": 2.81}, "neighbours": {"Mo": "12 Pt (8 at 2.74 and 4 at 2.82 Å) [cuboctahedron]", "Pt1": "8 Pt at 2.74 Å and 4 Mo at 2.82 Å [cuboctahedron]", "Pt2, Pt3 and Pt5": "4 In at 2.81 to 2.84 Å and 8 Pt at 2.82 to 2.87 Å [cuboctahedron]", "Pt4": "2 Mo at 2.74 Å, 8 Pt (2 at 2.74, 4 at 2.82 and 2 at 2.86 Å) and 2 In at 2.92 Å [cuboctahedron]", "In1 and In2": "12 Pt at 2.81 to 2.92 Å [cuboctahedron]"}, "shortest_distances_of_other_pairs_Å": {"In–In": 3.98, "Mo–Mo": 4.0}, "lowest_mixture_of_other_formulas": [{"formula": "Pt3In", "space_group": "Pm-3m", "share_of_atoms": 0.75, "formation_energy_eV_per_atom": -0.433, "structure_is_from": "the Materials Project"}, {"formula": "MoPt4", "space_group": "I4/m", "share_of_atoms": 0.156, "formation_energy_eV_per_atom": -0.279, "structure_is_by_analogy": true}, {"formula": "MoPt2", "space_group": "Immm", "share_of_atoms": 0.094, "formation_energy_eV_per_atom": -0.387, "structure_is_from": "the Materials Project"}], "energy_above_that_mixture_meV_per_atom": -5}, "notes_on_the_results": {"notes": ["The magnetic order is undecided, since the lowest states are too close to rank with confidence."]}, "run_times": {"relaxation_and_ground_state": ["The learned potential PET-MAD, first guess at the structure, which DFT may not use (16 atoms): 13 s on 4 vCPUs (AMD EPYC).", "Our DFT code, r²SCAN single point, 2 runs (16 atoms): 14 s (32 k-points, spin-polarised) and 16 s (196 k-points, light settings) on 4 vCPUs.", "Our DFT code, r²SCAN single point, 9 runs (spin-polarised): from 11 s (16 atoms, 196 k-points, light settings) to 1.8 min (32 atoms, 576 k-points) on 16 vCPUs, summing to 6.1 min.", "Our DFT code, r²SCAN relaxation (16 atoms, 196 k-points, spin-polarised, 4 steps): 21 s on 16 vCPUs (AMD EPYC).", "Our DFT code, r²SCAN single point, 3 runs (spin-polarised, light settings): from 88 s (32 atoms, 128 k-points) to 7.3 min (64 atoms, 50 k-points) on 16 vCPUs, summing to 12 min.", "Our DFT code, r²SCAN single point with band energies (16 atoms, 1,152 k-points, bands at 111 k-points, spin-polarised): 66 s on 16 vCPUs (AMD EPYC).", "Our DFT code, r²SCAN single point with density of states (16 atoms, 98 k-points, 784-point k-mesh for the density of states, spin-polarised): 25 s on 16 vCPUs (AMD EPYC).", "Our DFT code, r²SCAN+SOC single point with density of states (16 atoms, 98 k-points, 784-point k-mesh for the density of states): 67 s on 16 vCPUs (AMD EPYC).", "Together these used 5.7 vCPU-hours."]}}